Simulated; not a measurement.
{"film": "amorphous In–Ga–Zn oxide (In:Ga:Zn = 5:1:6)", "defect": "an oxygen vacancy", "method": "Plane-wave PAW DFT in VASP 6.6.1, with the potentials In_d, Ga_d_GW, Zn, O and H, at 450 eV, in a periodic amorphous cell of about 72 metal atoms, made self-consistent at the one k-point (¼, ¼, ¼). Each run begins with a rough one in PBEsol, which in a charged cell gives a BRMIX warning, as it starts from neutral atoms. Every run is a single point at a structure that r²SCAN relaxed in our DFT code, in a cell that a learned potential had quenched. A defect's structure is a minimum from a search about one site. It needn't be the lowest there, nor its charge the stable one. The cell has one defect for about 100 O, and a uniform background cancels any charge. Its O are matched to the perfect film's by the least movement, which also names any vacant site, and a distance from the defect is from the nearest of that site and its H. r²SCAN and LAK are meta-GGAs, and HSE06 is a screened hybrid. A quadrupole coupling, as NMR sees it, is C_Q = eQV_zz/h, where V_zz is the largest principal value in size of the electric field gradient at the nucleus, with the atoms at rest and no spin. η is that tensor's asymmetry, from 0 to 1, and near 1 the sign of C_Q means little. Q is 2.85783 for ²H, −25.58 for ¹⁷O, 772 for ¹¹⁵In, 107 for ⁷¹Ga and 122 for ⁶⁷Zn, in mb (Pyykkö, Mol. Phys. 116, 1328, 2018), the last good to 8%. The cores are frozen, so their polarisation is left out. The atoms described are any H, any hydroxyl's O, the nearest metal to any H on metal and, where electrons are trapped, the nearby metal or pair of metals whose spheres gain most s electrons in r²SCAN. Beside an H, those must also match the metals that hold the electrons in our DFT code. If that leaves no O or no metal, the most changed one is added, which is that within 4 Å whose 1s level the defect moves most, up or down. In, Ga and Zn count as bonded to O within 2.65, 2.35 and 2.5 Å, and to H within 2.45, 2.2 and 2.25, and H to O within 1.3.", "film's_making": "The film is modelled by 7 cubic, periodic and stoichiometric cells of 162 atoms, with no surface and no hydrogen of their own. A learned potential cooled each from a melt, at 10 K/ps from 1,900 to 700 K, at no pressure. 1 more of this film's cells was dropped for beginning to crystallise. r²SCAN relaxed the cells to zero pressure, though a cube keeps a shear stress of about 1 GPa, and aged them: it put a vacancy (neutral, and +2) or a proton at each O, or a hydride beside each metal atom, relaxed, undid that and relaxed again, and kept any form that was over 0.04 eV lower with no O–O or metal–metal bond. A wider search can still find lower ones. A sputtered or ALD film isn't made so, and its structure may differ.", "known_errors": "Against PySCF's r²SCAN with all electrons in 11 small molecules, the gradients at In, Ga and Zn were on average 10 to 12% too small with the usual potentials, and 2 to 4% with semicore ones, which free the next s and p shells. With either they were about 4% too small at O, and 3% too large at H. In four cells of amorphous InGaZnO₄, semicore potentials raised In's by 10%, Ga's by 9% and Zn's by 4%. No value here is corrected for that. In five defects' cells with the usual potentials, a cutoff of 600 eV or four k-points moved an element's in r²SCAN by under 1% on average. No larger cell was tried, and no second code has repeated a film.", "lab_check": "Against seven measured couplings of Zn, Ga and O in crystalline oxides and hydroxides, r²SCAN's median miss was 20%, which misses our bar of 15%, LAK's 20% and HSE06's 18%. r²SCAN's were 20 to 26% too small at three Ga, 43% at the one Zn, and up to 17% too large at three O. With semicore potentials, which we tried afterwards, its median miss was 18%. We found none at In or H, or in a film.", "series": "Quadrupole couplings: oxygen vacancies in amorphous In–Ga–Zn oxide (In:Ga:Zn = 5:1:6)", "cell": {"name": "cell 2, site 145", "atoms_with_no_defect": "In30 Ga6 Zn36 O90", "side_Å": 12.76, "film's_density_g/cm³": 6.14}, "charge": "+2", "metals_about_the_vacant_site_in_the_perfect_film": "In3", "atoms_within_4_Å_of_the_defect_or_described_below,_by_their_numbers_in_this_cell,_xyz_in_Å": "the vacant site: 0.00 0.00 0.00; In 3: -0.15 0.80 2.19; In 2: -1.87 -1.07 -1.18; O 79: 1.75 1.02 1.45; O 141: -0.09 -1.30 -2.15; O 102: -0.60 2.61 0.98; O 118: -2.04 0.98 -1.88; O 115: -1.42 -2.55 0.34; O 119: -0.09 -1.30 2.69; In 8: 1.93 -0.68 -2.19; In 23: -2.02 2.47 -0.53; O 103: 1.62 1.41 -2.45; In 21: 0.39 -3.01 1.36; Zn 39: 3.13 -0.34 1.14; O 78: -3.43 -0.61 0.18; O 122: -2.19 0.66 2.77; O 149: 3.57 -0.36 -0.80; O 85: 2.36 -2.25 1.78; In 17: 1.52 3.15 1.40", "about_this_form": ["The film doesn't go back once this defect is undone, so its changes include a lasting rearrangement."], "nuclei": [{"nucleus": "¹⁷O of atom 103", "is": "the most changed O within 4 Å", "neighbours_(and_how_many_O_each_metal_has)": "Ga at 1.85 Å (4 O), Zn at 2.03 Å (4 O), In at 2.13 Å (5 O)", "from_the_defect_Å": 3.26, "in_the_perfect_film": "Ga at 1.92 Å (4 O), Zn at 2.16 Å (4 O), In at 2.20 Å (5 O), In at 2.25 Å (5 O)", "moved_from_there_Å": 0.43, "in_the_perfect_film_in_r²SCAN": {"C_Q_MHz": 2.86, "η": 0.97}, "C_Q_MHz": {"r²SCAN": 5.4, "LAK": 5.0, "HSE06": 5.63}, "η": {"r²SCAN": 0.19, "LAK": 0.17, "HSE06": 0.19}}, {"nucleus": "¹¹⁵In of atom 2", "is": "the most changed metal within 4 Å", "neighbours": "O at 2.05, 2.12, 2.17, 2.17 and 2.20 Å; nearest metal Zn at 2.96 Å", "from_the_defect_Å": 2.46, "in_the_perfect_film": "O at 2.09, 2.16, 2.18, 2.19, 2.21 and 2.44 Å; nearest metal Zn at 2.99 Å", "moved_from_there_Å": 0.26, "in_the_perfect_film_in_r²SCAN": {"C_Q_MHz": 221, "η": 0.93}, "C_Q_MHz": {"r²SCAN": 306, "LAK": 301, "HSE06": 324}, "η": {"r²SCAN": 0.9, "LAK": 0.91, "HSE06": 0.92}}], "other_atoms_within_4_Å": {"columns": "the atom (and its neighbours), its distance from the defect in Å, C_Q in MHz in the perfect film in r²SCAN, the same here in r²SCAN, LAK and HSE06, and η here in r²SCAN", "rows": ["In 3 (5 O, was 6 O) 2.34 95 -267 -264 -286 0.97", "O 79 (In2Zn) 2.49 4.72 5.26 4.73 5.60 0.38", "O 141 (In2Zn) 2.51 4.10 5.57 5.21 5.79 0.82", "O 102 (In4) 2.85 1.82 5.13 4.73 5.45 0.35", "O 118 (In2Ga) 2.94 4.65 6.72 6.25 6.98 0.10", "O 115 (In2Zn2) 2.94 -1.47 -1.90 -1.70 -2.12 0.62", "O 119 (In4) 2.99 1.36 2.10 1.94 2.25 0.18", "In 8 (5 O) 3.00 -217 198 194 208 0.25", "In 23 (4 O, was 5 O) 3.24 210 -177 -173 -189 0.89", "In 21 (5 O) 3.32 -147 132 129 138 0.86", "Zn 39 (4 O) 3.35 26.2 19.9 20.3 20.3 0.53", "O 78 (In2Zn2) 3.49 -1.31 -1.67 -1.51 -1.78 0.54", "O 122 (In2GaZn) 3.60 -1.28 1.66 1.55 1.73 0.29", "O 149 (InZn3) 3.68 1.40 -1.47 -1.39 -1.47 0.46", "O 85 (In3Zn) 3.71 -1.68 -1.33 -1.22 -1.50 0.88", "In 17 (5 O) 3.77 173 257 254 273 0.37"]}, "run_times": ["r²SCAN ground state, with core levels and field gradients, in VASP, 2 runs (161 to 162 atoms): 599 to 861 s each on 16 vCPUs (AMD EPYC).", "LAK ground state, with core levels and field gradients, in VASP (161 atoms): 692 s on 16 vCPUs (AMD EPYC).", "HSE06 ground state, with core levels and field gradients, in VASP (161 atoms): 2,614 s on 16 vCPUs (AMD EPYC)."]}